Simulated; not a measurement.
{"formula": "BaAs2O6", "space_group": "C2/c", "property": "point defect", "of": {"defect": "O vacancy", "site": ["O", "8f", 0.1834, 0.3844, 0.0374]}, "method": {"name": "r²SCAN supercell at one k-point, searched from several starting structures in PBEsol, corrected for its size, and set against HSE06's band edges", "program": "VASP 6.6.1, with our DFT code for the band edges and the permittivity, and pydefect 0.10.1 for the correction", "known_error": "Seven anion vacancies' levels were 0.6 eV from measured ones on average; formation energies were 0.5 eV off for Schottky and Frenkel pairs, nearly all in halides, and a like calculation of neutral oxygen vacancies was 0.8 eV off."}, "notes": ["The remaining notes are on the crystal's structure and ground state.", "A real form can lie above another if it is made at high pressure or temperature. DFT can also misrank two forms, as r²SCAN puts rutile above anatase, and hcp Co above bcc.", "The gap in r²SCAN is typically 20 to 30% too narrow, by our tests."], "caution": "Some of these results are doubtful; see the notes after them.", "structure": {"cell": {"a": 7.358, "b": 17.848, "c": 4.991, "beta": 128.47}, "sites": [["Ba", "4e", 0, 0.1442, 0.25], ["As", "4e", 0, 0.5344, 0.25], ["As", "4e", 0, 0.6878, 0.25], ["O", "8f", 0.1443, 0.2678, 0.6459], ["O", "8f", 0.1776, 0.4695, 0.6059], ["O", "8f", 0.1834, 0.3844, 0.0374]], "relaxed_in": "r²SCAN", "starting_structure": "a calculated one from the Materials Project"}, "values": {"host_band_gap_eV": 5.0, "stable_charges": [2, 0], "further_charges_may_be_stable": true, "transition_levels": [{"charges": "+2/0", "above_valence_band_eV": 2.27, "below_conduction_band_eV": 2.73}], "formation_energy_with_fermi_level_at_valence_band_top_eV": {"+2": -3.01, "+1": -0.44, "0": 1.53}, "formation_energy_with_fermi_level_in_mid_gap_eV": 1.53, "growth_for_these_energies": {"favours_the_defect": "most", "chemical_potentials_from_elements_at_0_K_eV": {"O": -1.44}, "in_equilibrium_with": ["solid Ba₂As₂O₇ from the Materials Project", "solid As₂O₃ from the Materials Project"]}, "opposite_growth": {"chemical_potentials_from_elements_at_0_K_eV": {"O": -1.1}, "in_equilibrium_with": ["O₂ gas at 1000 K and 1 bar"], "adds_to_formation_energy_eV": 0.34}, "capture_of_a_carrier": {"charge_before": 1, "captures": "hole", "zero_phonon_line_eV": 2.56, "relaxation_energy_eV": 1.82, "mean_phonon_energy_meV": 50, "huang_rhys_factor": 36.5, "classical_barrier_to_nonradiative_capture_eV": 0.08, "emission_peak_if_radiative_eV": null, "emission_width_at_300_K_eV": null}}, "ground_state": {"method": "r²SCAN", "program": "our DFT code", "energy_above_hull_meV_per_atom": 10, "magnetic_order": "none"}, "notes_on_the_results": {"notes": ["Charges from +2 to −2 were calculated, in a supercell of 72 atoms whose images lie 9.8 Å apart. There, at one mean-value k-point, away from Γ, VASP relaxed 13 defect structures with PBEsol, and then, with r²SCAN, the best at each charge that the defect held. A relaxation stops, often at its first step in the second functional, once it is predicted to gain under 4 meV more in the first or 8 meV in the second, and that gain is counted. One that runs out of steps may have up to 50 meV left. The size correction (after Kumagai and Oba) uses a static permittivity of 9.1 to 10.0 by axis. Of three sites it is on the one that is lowest at a charge of +2, by 0.35 and 0.94 eV in PBEsol. Its other charges were started only there, and on another site its levels may differ.", "Aligned by the mean electrostatic potential, HSE06's valence-band top lies 0.79 eV below r²SCAN's, and its conduction-band bottom 0.42 eV above r²SCAN's, whose gap is 3.80 eV with the supercell's settings. Unless it is said below, a deep level stays put while those edges move, so its depth changes by that edge's shift.", "The level (+2/0) takes more than one electron at once (negative U), and there the charge +1 lies 0.29 eV higher.", "At a charge of +2, its 2 nearest As (at first 1.77 to 1.89 Å away) move by 0.3 to 0.7 Å outwards. At a charge of 0, its 2 nearest As (at first 1.77 to 1.89 Å away) move by up to 0.2 Å outwards and 0.2 Å inwards. At a charge of −2, its 2 nearest As (at first 1.77 to 1.89 Å away) move about 0.1 Å inwards.", "At a charge of +1 the defect can capture a hole from the valence-band top, which frees 2.56 eV. The atoms then move, by 4.2 amu^½ Å in mass-weighted distance, and give 1.82 eV to phonons, so the emission peaks at 0.74 eV. Of that relaxation, 0.36 eV is the correction for the cell's size, mostly for the ions' polarisation beyond it. The motion and its forces are only those within the cell. By the forces that set off that motion, the phonons' mean energy is 50 meV, and so the Huang–Rhys factor is 37. That makes the band 0.71 eV wide at half its height in the cold, and 0.82 eV at 300 K. The two states' parabolas cross 0.08 eV up, which is the classical barrier to capture without light. Any error in HSE06's gap passes into these energies. This capture is at the level (+2/+1), 2.56 eV above the valence-band top and 2.44 eV below the conduction-band bottom. That isn't among the levels above, since the state at a charge of +1 misses being stable by 0.29 eV where it comes nearest. In that state, with one unpaired electron and 92% of the atoms' spin on one As and four O, its 2 nearest As (at first 1.77 to 1.89 Å away) move by up to 0.7 Å outwards. Stiff modes rule the phonons' mean energy, so the Huang–Rhys factor is a lower bound. By these energies so much of what the capture frees goes to phonons that it would hardly give light, so its peak and width are only for information. The hole is taken from its band's edge, though by this method it first traps itself in this crystal, by 0.88 eV, which would lower the zero-phonon line by as much. In our tests in GaN, this method's emission peaks were 0.15 to 0.9 eV too low.", "At a charge of −2, but for the move of the conduction-band bottom to HSE06's, electrons are bound hardly more deeply than in the perfect crystal, if at all, and may lie on the host. So that charge isn't counted. Whether a charge more negative than 0 is stable isn't known, since that turns on an energy that this method can't give.", "These numbers aren't settled, and are only for information. With the Fermi level at the valence-band top, the formation energy came out at 5.41 eV at a charge of −1 and 8.82 eV at −2. Counted from the valence-band top, the runs put the level (0/−2) at 3.64 eV.", "O₂ is taken as no richer than at 1000 K and 1 bar, and all else is at 0 K. With the Fermi level less than 1.50 eV above the valence-band top its energy is below zero, so it would form until it had pushed the Fermi level back.", "HSE06 often makes so wide a gap too narrow, by a few tenths of an eV or, in the widest, by over 2 eV, so levels may lie further from one edge or both than is given, and one just inside the true gap may be missed. The edges' error also passes into the formation energies of charged states, and of those with a shallow or localised carrier.", "The remaining notes are on the crystal's structure and ground state.", "The crystal lies 10 meV per atom above another structure of this formula, one built by analogy with a form of SrAs₂O₆, in space group P6_3/mcm."]}, "run_times": {"this_property": ["Our DFT code, r²SCAN single point (18 atoms, 36 k-points): 9 s on 4 vCPUs (AMD EPYC).", "Our DFT code, HSE06 single point (18 atoms, 24 k-points): 38 s on 16 vCPUs (AMD EPYC).", "Our DFT code, r²SCAN single point with band energies (18 atoms, 72 k-points, bands at 4 k-points): 16 s on 4 vCPUs (AMD EPYC).", "Our DFT code, r²SCAN DFPT Γ-point phonons, permittivity and Born charges with their ground state (18 atoms, 36 k-points, further k-points of its own for the field's response): 40 s on 16 vCPUs (AMD EPYC).", "pydefect, finite-size charge corrections, 17 runs: 2 to 3 s each on 4 vCPUs (AMD EPYC), summing to 45 s.", "Its runs, timed or not, include those on the perfect crystal, and any on an element, but not those behind its hull of competing phases."]}}